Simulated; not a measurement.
{"property": "adsorption energy", "adsorbate": "SiF2", "adsorbate_name": "silicon difluoride", "adsorbate_formula": "F2Si", "surface": "α-quartz SiO₂(0001) with 9.7 geminal silanols per nm²", "series": ["Adsorption of SiF2 on hydroxylated SiO₂, changing its form and face"], "definition": "The energy of the slab with one adsorbate, less those of the relaxed clean slab and the free adsorbate, so that a negative one means binding. It has no zero-point, thermal or spin–orbit term.", "method": "Plane-wave PAW DFT, with a dipole correction and Gaussian smearing of 0.01 eV, extrapolated to none. r²SCAN+rVV10 relaxed the slabs at a cutoff of 570 eV with the Γ point. rev-vdW-DF2, RPBE-D3, HSE06-D3 and ωB97M-V are self-consistent single points on those structures, at 510 eV (570 for ωB97M-V). D3 is the dftd3 library's, with zero damping for RPBE and Becke–Johnson damping for HSE06. The free adsorbate is in a box, at Γ. The DFT code's cutoffs are the middle of a smooth edge, and its single points have its search for lower electronic states. The slab's runs have no spin, and that with the adsorbate was tested for a magnetic state.", "slab": "The slab was cut from the bulk crystal, with five planes of Si. Its lowest layers are held at the bulk's places, and their cut bonds are capped with OH. Its top was annealed with the learned potential PET-MAD-S 1.6, and r²SCAN+rVV10 then chose among several forms. Its cell has 35 Si, 84 O and 28 H, and one adsorbate on one side, which is 0.70 per nm².", "search": "The learned potential PET-MAD with D3 proposed poses from 80 starts and 24 further moves. DFT took a few steps in 10 trials, and went on to relax 4. The search was for the whole molecule, and didn't look for its reactions, whose products may lie much lower. Starts were put in contact, so a barrier may lie between the gas and a structure here.", "known_errors": "Against 14 measured energies of small molecules on hydroxylated silica, r²SCAN+rVV10 failed our check. It missed them by 0.51 eV on average (95% of their mean), mostly binding too strongly, and changes between like cases by 0.30 eV (326%). The other methods' errors in the energies were 83% in rev-vdW-DF2, 78% in RPBE-D3, 101% in HSE06-D3 and 93% in ωB97M-V. All but one of those cases set a powder against the best site of a small patch of glass, which has deep hollows and strained Si. They leave out additions across a Si–O bond, by a rule made after the first results. On quartz, the one crystal, r²SCAN+rVV10's error was 5%. None of those adsorbates had F or Si. In 76 adsorptions of molecules on silicon and, less often, its oxide and nitride, mostly weak ones, the mean differences from our values corrected to CCSD(T) were 8% (0.05 eV) for r²SCAN+rVV10, 10% for rev-vdW-DF2, 12% for ωB97M-V, 15% for RPBE-D3 and 17% for HSE06-D3. In 70 random cases, two searches that were at least as thorough as this one differed by over 0.05 eV in five (by up to 1.2 eV, or about 50%), and in a sixth only one of them found a minimum with the molecule whole. So a lower structure is missed in a few per cent or more. In 25 cases, 1.3 to 2 times the area moved the energy by 0.02 eV on average (1%), and 0.19 at most. In 27 cases on nine crystalline faces, a slab half as thick again moved it by 0.01 eV on average (1%) and 0.08 at most, but on rutile TiO₂(110) the thickness moved it by up to 0.3 eV (12%).", "adsorption_energy_eV": {"r²SCAN+rVV10": -0.71, "rev-vdW-DF2": -0.54, "RPBE-D3": -0.36, "HSE06-D3": -0.68, "ωB97M-V": -0.58}, "agreement": "The 5 functionals agree on the sign. They span 0.35 eV, or 49% of r²SCAN+rVV10's value.", "in_r²SCAN+rVV10": {"geometry": {"about": "A bond here is a distance within 0.4 Å of the sum of two covalent radii, or 0.3 Å with H.", "binding": "Its Si is bonded to 1 O of the surface. It accepts 1 hydrogen bond.", "bonds_to_the_surface": {"adsorbate Si (which had bonds to 2 F) to surface O (which had bonds to 1 H and 1 Si)": {"ang": [2.04], "bond_index_ICOBI": [0.4]}}, "hydrogen_bonds_ang": [{"surface O–H···F": 1.71}], "height_of_its_lowest_F_over_the_outermost_O_ang": 1.6, "its_most_changed_bonds_free_and_adsorbed_ang": {"Si–F": [[1.599, 1.663], [1.599, 1.638]]}, "angles_free_and_adsorbed_deg": {"at its bonded Si": [[100.6], [96.1]]}, "largest_move_in_the_slab_but_for_H_ang": {"O": 0.51}, "shortest_distance_to_its_periodic_images_ang": 10.5}, "parts_of_the_energy_eV": {"straining_the_slab": 0.38, "straining_the_adsorbate": 0.09, "joining_the_two_in_those_shapes": -1.18}, "rVV10's_term_within_the_whole_eV": -0.17, "bader_charges_e": {"net_on_the_adsorbate's_atoms": -0.01, "at_its_closest_bonds_before_and_after": {"adsorbate Si (which had bonds to 2 F)": [1.75, 1.77], "surface O (which had bonds to 1 H and 1 Si)": [-1.5, -1.55]}}, "dipole_of_the_free_adsorbate_debye": 0.97, "shift_of_the_vacuum_level_on_adsorption_eV": 0.34, "vibrations": {"about": "Harmonic and unscaled. The slab is fixed but for atoms bonded to the adsorbate (unless 6.5 or more times as heavy as their partner), so some modes are partly the slab's. The zero-point change is with all of it fixed. The adsorbed list has only modes with over 12% of their kinetic energy on the adsorbate, so it may lack the Si–O stretching against the surface, in which mostly the slab's lighter atom moves. Modes against the surface are rough, and those under 100 cm⁻¹ aren't listed.", "free_per_cm": [864, 845, 340], "adsorbed_per_cm": [771, 706, 390, 307, 221, 175, 137, 128], "change_of_zero_point_energy_on_adsorption_eV": 0.04}, "structure": {"about": "In Å, from the slab's nearest atom, with z along the outward normal.", "cell_ang": [[12.878, 0.0, 0.0], [-6.439, 11.153, 0.0], [0.0, 0.0, 26.0]], "adsorbate": ["Si -2.53 0.00 1.19", "F -1.90 1.46 0.79", "F -1.15 -0.88 0.90"], "nearest_atoms_of_the_slab": ["H 0.00 0.00 0.00", "O -3.01 -0.21 -0.78", "H -3.24 -1.18 -0.94", "O 0.66 0.39 -0.60", "Si -3.44 1.09 -1.71", "O -4.35 2.07 -0.79", "O -2.09 1.82 -2.19", "H 0.81 2.10 -0.73", "O -3.38 -2.78 -0.81", "H -3.90 3.73 -0.78", "Si 1.39 -0.57 -1.69", "O -1.15 -2.85 -2.19", "H -5.30 1.85 -0.76", "H -1.48 4.91 -0.65", "H 1.68 -2.72 -0.83", "O 1.17 2.98 -0.95"]}}, "orbital_levels_from_the_vacuum_eV": {"about": "A thin slab's edges differ from a thick crystal's, and may be those of either face. An empty level within 1.2 eV of the vacuum is left out.", "r²SCAN+rVV10": {"clean_slab_over_the_whole_zone": {"highest_filled": -8.37, "lowest_empty": -1.91}, "free_adsorbate": {"highest_filled": -7.35, "lowest_empty": -2.88}, "with_the_adsorbate_on_the_mesh": {"highest_filled": -6.35, "lowest_empty": -2.22, "shares_of_those_on_the_adsorbate": [0.89, 0.01]}}, "HSE06": {"clean_slab_over_the_whole_zone": {"highest_filled": -9.29, "lowest_empty": -1.64}, "free_adsorbate": {"highest_filled": -7.97, "lowest_empty": -2.58}, "with_the_adsorbate_on_the_mesh": {"highest_filled": -6.89, "lowest_empty": -1.93, "shares_of_those_on_the_adsorbate": [0.89, 0.01]}}}, "runs_below": "They are those on the slab with its adsorbate, and any that ran out of memory. The references' had like inputs, and are left out with their warnings. The first steps were stopped after six on purpose, which the DFT code can call a failure.", "run_times": ["search for poses with the learned potential PET-MAD-S 1.6.0 and D3 (150 atoms): 1,445 s on 16 vCPUs (AMD EPYC).", "r²SCAN+rVV10 first steps from several poses in the DFT code, 3 runs (150 atoms): 115 to 665 s each on 8 vCPUs (AMD EPYC, Intel Xeon).", "r²SCAN+rVV10 relaxation, 4 runs (150 atoms): 60 to 202 s each on 8 vCPUs (AMD EPYC).", "r²SCAN+rVV10 forces at displaced structures, for vibrations, in the DFT code (150 atoms): 628 s on 8 vCPUs (AMD EPYC).", "r²SCAN+rVV10 single point, 2 runs (150 atoms): 132 to 150 s each on 8 vCPUs (AMD EPYC, Intel Xeon).", "rev-vdW-DF2 and RPBE single points (150 atoms): 49 s on 8 vCPUs (AMD EPYC).", "HSE06 single point (150 atoms): 241 s on 8 vCPUs (AMD EPYC).", "ωB97M-V single point (150 atoms): 1,111 s on 8 vCPUs (Intel Xeon)."]}